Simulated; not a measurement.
{"formula": "Cs4Mg3F10", "space_group": "Cmce", "property": "band gap under pressure", "method": {"name": "r²SCAN, from cells of slightly less and more volume with the shape and atoms relaxed, at 0 K", "program": "dft", "known_error": "In our tests of r²SCAN on nine mostly stiff crystals without moments, the gap's dE/d ln V was on average 1.0 eV from the measured one and its dE/dP 7 meV per GPa, though a soft crystal's error per GPa can be many times that."}, "notes": ["The remaining notes are on the crystal's structure and ground state.", "The gap of a halide in r²SCAN is typically 25 to 35% too narrow, by our tests."], "values": {"gap_slope_with_pressure_meV_per_GPa": 144, "gap_slope_with_log_volume_eV": -5.68, "least_direct_gap_slope_with_log_volume_eV": -5.82, "hydrostatic_bulk_modulus_GPa": 39.6}, "structure": {"cell": {"a": 6.127, "b": 14.559, "c": 13.628}, "sites": [["Cs", "8f", 0, 0.0509, 0.3612], ["Cs", "8f", 0, 0.246, 0.1071], ["Mg", "4a", 0, 0, 0], ["Mg", "8f", 0, 0.1166, 0.8427], ["F", "8e", 0.25, 0.3902, 0.25], ["F", "8f", 0, 0.0257, 0.1428], ["F", "8f", 0, 0.2478, 0.8518], ["F", "16g", 0.2101, 0.0962, 0.96]], "relaxed_in": "r²SCAN", "starting_structure": "a measured one from the Crystallography Open Database"}, "ground_state": {"method": "r²SCAN", "program": "dft", "energy_above_hull_meV_per_atom": 0, "band_gap_eV": 7.36, "magnetic_order": "none"}, "notes_on_the_results": {"notes": ["With 2% less and more volume (steps of 0.02 in ln V), and the shape and atoms relaxed, the pressure changes by +0.83 and −0.75 GPa, which is a bulk modulus of 39.6 GPa. Each 1% of volume changes a by 0.31%, b by 0.35% and c by 0.34%.", "The r²SCAN gap changes by +114 meV when squeezed and by −113 meV when stretched, so dE/d ln V is −5.68 eV and dE/dP is 143.7 meV per GPa.", "The least direct gap changes by +117 meV when squeezed and by −116 meV when stretched, so its dE/d ln V is −5.82 eV and its dE/dP is 147.2 meV per GPa."]}, "run_times": {"this_property": ["r²SCAN relaxation in a fixed cell, 6 runs (34 atoms, 80 k-points): from 10 s (1 step) to 85 s (4 steps) on 16 vCPUs, summing to 5.3 min.", "r²SCAN single point with band energies, 3 runs (34 atoms, 16 k-points, bands at 22 k-points): 7 to 24 s each on 16 vCPUs, summing to 42 s.", "Together these used 96 vCPU-minutes."]}}